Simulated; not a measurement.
{"formula": "La2Mg4RhIr", "space_group": "Amm2", "property": "orbital make-up of the electronic states", "method": {"name": "r²SCAN, with Löwdin's projections of the states", "program": "our DFT code", "known_error": "In our tests on 61 crystals, our DFT code and VASP agreed within 0.05 eV on a centre and 1 point on a share nine times in ten, but another choice of orbitals often changes a share by 10 to 60% of itself, and typically moves a centre by 0.1 eV, or by 0.3 for an early metal's d and 0.7 for a metal's p."}, "notes": ["Our DFT code projects the states on free atoms' orbitals, made orthogonal by Löwdin's method, and our own script averages over energy, so counts and shares are approximate.", "A shell's centre is the mean energy of the middle 80% of its filled states, over all its element's atoms, and its marks are the means around their 10% and 90% points. Its count includes its share of the bonds, so a formally empty shell has one too.", "Energies are from the Fermi level, and states are counted down to −12 eV, or −17 for La 5d. A shell may have gaps between its marks, so its centre is a mean and needn't be a level. Weight in a distant band can pull a mark far out, and the centre too.", "Densities of states are of both spins, and are converged to about 5%, except beside narrow peaks and in dips. Those at the Fermi level are averaged over about 0.1 eV, so beside a steep edge they take in its tail.", "The rest of the states lies in shells that aren't named, such as most elements' outer s, or in no orbital, as between the atoms. Most metals' empty p shells aren't projected on, so their neighbours' counts and shares take in part of that weight.", "The d shell of La is wide enough to take in part of the neighbours' states, so its weight in the filled states and at the Fermi level can be too high.", "The f shell of La is empty in the free atom, so its count is mixed in from other states, and its weight in the filled states and at the Fermi level depends much on the projection.", "These states are calculated without spin–orbit coupling, which would split Ir 5d."], "values": {"filled_shells": {"La 5d": {"electrons_per_atom": 2.6, "centre_eV": -2.04, "lower_mark_eV": -3.8, "upper_mark_eV": -0.2}, "La 4f": {"electrons_per_atom": 0.2, "centre_eV": -1.52, "lower_mark_eV": -2.8, "upper_mark_eV": -0.2}, "Rh 4d": {"electrons_per_atom": 8.7, "centre_eV": -2.21, "lower_mark_eV": -3.0, "upper_mark_eV": -1.2}, "Ir 5d": {"electrons_per_atom": 8.5, "centre_eV": -2.32, "lower_mark_eV": -3.3, "upper_mark_eV": -1.3}}, "states_at_the_fermi_level_per_eV_per_atom": 0.65, "mean_states_per_eV_per_atom_in_ranges_from_the_fermi_level": {"−1.5 to 0 eV": 0.54, "−0.3 to 0 eV": 0.69, "0 to 0.3 eV": 0.61, "0 to 1.5 eV": 0.61}, "shares_at_the_fermi_level_percent": {"La 5d": 41, "Ir 5d": 9, "Rh 4d": 8, "La 4f": 5, "the rest": 38}, "states_at_the_fermi_level_per_eV_per_atom_of_its_element": {"La 5d": 1.07, "La 4f": 0.12, "Rh 4d": 0.41, "Ir 5d": 0.45}}, "structure": {"cell": {"a": 8.328, "b": 4.288, "c": 10.283}, "sites": [["La", "2a", 0, 0, 0], ["La", "2b", 0.5, 0, 0.1169], ["Mg", "4c", 0.1947, 0, 0.7148], ["Mg", "4c", 0.3063, 0, 0.3966], ["Rh", "2a", 0, 0, 0.2681], ["Ir", "2b", 0.5, 0, 0.8313]], "relaxed_in": "r²SCAN", "starting_structure": "a calculated one from the Open Quantum Materials Database"}, "ground_state": {"method": "r²SCAN", "program": "our DFT code", "energy_above_hull_meV_per_atom": 5, "magnetic_order": "none"}, "notes_on_the_results": {"notes": ["Within 1.5 eV of the Fermi level the density of states, per eV and atom and averaged over about 0.1 eV, is highest (0.75) at +1.20 eV. Within 1.5 eV of the Fermi level it is lowest (0.38) at −0.70 eV."]}, "run_times": {"this_property": ["Our DFT code, r²SCAN single point with density of states (8 atoms, 405 k-points, 2,312-point k-mesh for the density of states): 46 s on 16 vCPUs (AMD EPYC)."]}}